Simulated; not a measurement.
{"formula": "Mg5Ag4Sn", "space_group": "P4/mmm", "property": "plasma frequency and Fermi velocity", "method": {"name": "r²SCAN", "program": "The DFT code and BoltzTraP2 26.3.1", "known_error": "In our tests on 28 metals, its plasma frequencies missed the measured ones by 13% in the median and were mostly too high, most of all in the magnets Fe and FeSn, at 1.7 and 2.6 times the measured."}, "notes": ["BoltzTraP2 interpolated the bands from 4872 irreducible k-points. The sums over the Fermi surface are at 300 K, without spin–orbit coupling. The plasma frequency is Drude's, unscreened. All electrons are taken to have one mean free path λ, which isn't calculated. Correlations that make electrons heavier are left out."], "structure": {"cell": {"a": 3.331, "c": 17.251}, "sites": [["Mg", "1a", 0, 0, 0], ["Mg", "2g", 0, 0, 0.1889], ["Mg", "2g", 0, 0, 0.378], ["Ag", "2h", 0.5, 0.5, 0.0948], ["Ag", "2h", 0.5, 0.5, 0.2827], ["Sn", "1d", 0.5, 0.5, 0.5]], "relaxed_in": "r²SCAN", "starting_structure": "a calculated one from the Alexandria database"}, "values": {"plasma_frequency_eV": 7.2, "rms_fermi_velocity_1e5_m_per_s": 11.8, "resistivity_times_mean_free_path_1e-16_ohm_m2": 11.7, "lowest_plasma_frequency_eV": 6.16, "highest_plasma_frequency_eV": 7.67, "resistivity_times_mean_free_path_along_best_axis_1e-16_ohm_m2": 10.4, "resistivity_times_mean_free_path_along_worst_axis_1e-16_ohm_m2": 15.7}, "ground_state": {"method": "r²SCAN", "program": "dft", "energy_above_hull_meV_per_atom": 34, "magnetic_order": "none"}, "notes_on_the_results": {"notes": ["The plasma frequency is 7.67 eV in the ab plane and 6.16 along c, with a root mean square of 7.20. On their own k-mesh, these sums have 0.27 states per eV and atom at the Fermi level.", "The resistivity times λ is 10.4 × 10⁻¹⁶ Ω m² in the ab plane and 15.7 along c, with a harmonic mean of 11.7."]}, "run_times": {"this_property": ["r²SCAN single point with band energies (10 atoms, 288 k-points, bands at 56 k-points): 15 s on 4 vCPUs (AMD EPYC).", "r²SCAN single point with band energies, 14 runs (10 atoms, 288 k-points): from 11 s (bands at 128 k-points) to 35 s (bands at 1,218 k-points) on 16 vCPUs (AMD EPYC), summing to 5.4 min.", "BoltzTraP2, band interpolation and Boltzmann transport, 5 runs (10 atoms, 7 bands): from 11 s (304 irreducible k-points) to 33 s (1,848 irreducible k-points) on 4 vCPUs (AMD EPYC), summing to 87 s.", "BoltzTraP2, band interpolation and Boltzmann transport (10 atoms, 7 bands, 4,872 irreducible k-points): 2.3 min on 32 vCPUs (AMD EPYC).", "Together these used 2.8 vCPU-hours."]}}